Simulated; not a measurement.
{"formula": "CaBi2NbO8", "space_group": "Cmmm", "property": "relaxed structure and formation energy", "method": {"name": "r²SCAN", "program": "dft", "known_error": "On oxides and halides in our tests, it missed measured formation enthalpies by 0.07 eV per atom and volumes by 1% on average. Its competing phases and elements may have used any of our builds. Put on one zero, their energies agreed within 0.13 meV per atom in nine of ten, but about one magnetic run in fifty ended in another state."}, "notes": ["A learned potential took the relaxation's first steps, and DFT finished it. No distortion of lower symmetry was looked for, except any that an order of spins or orbitals brings, so the crystal may be unstable against one.", "The values with spin–orbit coupling rest on a further run, with no atom moved. All the others leave it out. In our tests on four compounds of Pb, formation energies lay 0.12 eV per atom below measured enthalpies on average without the coupling, and 0.03 below with it.", "The hull is built from a list of measured and predicted phases of these elements, in the same method. Most of those were relaxed by a learned potential and then loosely by DFT, which in a few left the potential's cell as it was.", "In our tests the cohesive energies of 22 transition metals missed by 0.4 eV per atom on average, and a compound carries its elements' errors in proportion.", "Without spin–orbit coupling, which lowers free atoms of Tl, Pb, Bi and Po, the cohesive energy is too high.", "The states at the Fermi level are averaged over about 0.1 eV.", "A label such as O1 counts that element's sites, in the structure's order.", "The formation energy is relative to fcc Ca, rhombohedral Bi, bcc Nb and O₂ molecules.", "Our list of phases has no other structure of this formula, so none was compared."], "caution": "Some of these results are doubtful; see the notes after them.", "values": {"formation_energy_eV_per_atom": -1.929, "energy_above_hull_meV_per_atom": 89, "cohesive_energy_eV_per_atom": 4.91, "band_gap_eV": 0.0, "states_at_fermi_level_per_eV_per_atom": 0.15, "unenhanced_sommerfeld_coefficient_mJ_per_K2_per_mol_of_atoms": 0.36, "density_g_per_cm3": 6.78, "volume_Å3_per_atom": 13.85, "magnetic_order": "none", "formation_energy_with_spin_orbit_eV_per_atom": -1.848, "band_gap_with_spin_orbit_eV": 0.0, "states_at_fermi_level_with_spin_orbit_per_eV_per_atom": 0.15, "dimensions_of_bonding": 3, "is_polar": false, "nearest_neighbours_Å": {"Nb–O": 1.96, "Bi–O": 2.14, "Ca–O": 2.25}, "neighbours": {"Ca": "6 O (2 at 2.25 and 4 at 2.33 Å) [CaO₆ octahedron, angles 69 to 111°]", "Bi": "6 O (2 at 2.14, 2 at 2.16 and 2 at 2.23 Å) [BiO₆ octahedron, angles 75 to 102°]", "Nb": "6 O (4 at 1.96 and 2 at 2.08 Å) [NbO₆ octahedron, angles 84 to 96°]", "O1": "2 Bi at 2.14 Å and 1 Ca at 2.25 Å", "O2": "1 Nb at 2.08 Å and 2 Bi at 2.23 Å", "O3": "1 Nb at 1.96 Å, 1 Bi at 2.16 Å and 1 Ca at 2.33 Å"}, "shortest_distances_of_other_pairs_Å": {"Bi–Bi": 3.35, "Ca–Nb": 3.38, "Bi–Nb": 3.85, "Ca–Bi": 3.86}, "lowest_mixture_of_other_formulas": [{"formula": "BiO2", "space_group": "C2/c", "share_of_atoms": 0.5, "formation_energy_eV_per_atom": -1.1, "structure_is_from": "the Materials Project"}, {"formula": "Ca2Nb2O7", "space_group": "P2_1", "share_of_atoms": 0.458, "formation_energy_eV_per_atom": -3.2, "structure_is_from": "the Materials Project"}, {"formula": "O2", "space_group": "C2/m", "share_of_atoms": 0.042, "formation_energy_eV_per_atom": -0.028, "structure_is_from": "the Materials Project"}], "energy_above_that_mixture_meV_per_atom": 89}, "structure": {"cell": {"a": 6.92, "b": 7.103, "c": 6.762}, "sites": [["Ca", "2a", 0, 0, 0], ["Bi", "4l", 0, 0.5, 0.252], ["Nb", "2d", 0, 0, 0.5], ["O", "4i", 0, 0.3172, 0], ["O", "4j", 0, 0.2935, 0.5], ["O", "8o", 0.19, 0, 0.2846]], "relaxed_in": "r²SCAN", "before_relaxation": {"source": "a calculated one from the Alexandria database", "space_group": "Cmmm", "cell": {"a": 7.033, "b": 7.22, "c": 6.842}, "sites": [["Ca", "2a", 0, 0, 0], ["Bi", "4l", 0, 0.5, 0.2518], ["Nb", "2d", 0, 0, 0.5], ["O", "4i", 0, 0.3157, 0], ["O", "4j", 0, 0.2933, 0.5], ["O", "8o", 0.189, 0, 0.2836]]}}, "notes_on_the_results": {"notes": ["Through its 6 O, Ca shares edges with 2 Nb, and corners with 8 Bi. Through its 6 O, Bi shares edges with 2 Bi, and corners with 4 Ca and 4 Nb. Through its 6 O, Nb shares edges with 2 Ca, and corners with 8 Bi.", "No lower state came from starting with parallel spins.", "By the formula's charges, its Bi has a partly filled s shell, so in the real crystal those ions may split into two valences and open a gap. In our tests BaBiO₃, SrBiO₃ and BiO₂ were metals with one Bi site, but had gaps in lower forms with two."]}, "run_times": {"relaxation_and_ground_state": ["The learned potential PET-MAD, first guess at the structure, which DFT may not use (12 atoms): 8 s on 4 vCPUs (AMD EPYC).", "r²SCAN single point, 5 runs (12 atoms): from 7 s (108 k-points, light settings) to 18 s (500 k-points) on 4 vCPUs, summing to 55 s.", "r²SCAN relaxation (12 atoms, 256 k-points, 6 steps): 11 s on 16 vCPUs (AMD EPYC).", "r²SCAN single point with band energies (12 atoms, 256 k-points, bands at 214 k-points): 12 s on 16 vCPUs (AMD EPYC).", "r²SCAN single point with density of states (12 atoms, 108 k-points, 864-point k-mesh for the density of states): 9 s on 16 vCPUs (AMD EPYC).", "r²SCAN+SOC single point with density of states (12 atoms, 108 k-points, 864-point k-mesh for the density of states): 28 s on 16 vCPUs (AMD EPYC).", "Together these used 20 vCPU-minutes."]}}